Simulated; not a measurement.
{"formula": "Zr2Fe3Si", "space_group": "P6_3/mmc", "property": "Bader charges", "method": {"name": "r²SCAN, with Bader's analysis of the density", "program": "our DFT code", "known_error": "In our tests on over 100 crystals, our DFT code's and VASP's mean charges of an element differed by 0.01 e in the median, and by about 0.3 e at most, in perchlorates, where our DFT code's match a calculation with all the electrons."}, "notes": ["A Bader charge is not an oxidation state: in a salt it's usually smaller, and in an alloy it also counts how the atoms share the space.", "Our own script averages the atoms' charges, and gives any maximum of the density on a bond between two like atoms of a non-metal or metalloid to those atoms.", "Electrons between the atoms, as in an electride, count as an atom's unless the density has a maximum there.", "The remaining notes are on the crystal's structure and ground state.", "r²SCAN can give a metal moments that are too large, or that the real one lacks, and can choose the wrong order."], "structure": {"cell": {"a": 4.982, "c": 8.166}, "sites": [["Zr", "4f", "1/3", "2/3", 0.0631], ["Fe", "6h", 0.8307, 0.6614, 0.25], ["Si", "2a", 0, 0, 0]], "relaxed_in": "r²SCAN", "starting_structure": "a calculated one from the Materials Project"}, "values": {"mean_charges_e": {"Zr": 1.36, "Fe": -0.58, "Si": -1.0}, "mean_basin_volumes_Å3": {"Zr": 14.0, "Fe": 14.3, "Si": 17.0}}, "ground_state": {"method": "r²SCAN", "program": "our DFT code", "energy_above_hull_meV_per_atom": 0, "magnetic_order": "ferrimagnetic"}, "run_times": {"this_property": ["Our DFT code, r²SCAN single point with Bader charges (12 atoms, 600 k-points, spin-polarised): 22 s on 16 vCPUs (AMD EPYC)."]}}